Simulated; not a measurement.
{"formula": "KHF2", "space_group": "I4/mcm", "property": "the optical frequencies, with the atoms that move in each", "method": {"name": "lattice dynamics at Γ, starting from the crystal as relaxed in HSE06", "program": "our DFT code", "run_in": "HSE06", "as_run": ["Our DFT code calculated the vibrations at Γ by perturbation theory in HSE06, for the relaxed crystal."], "in_general": "The harmonic frequencies at the zone centre of the primitive cell are calculated in the ground state's own method and magnetic order, for a metal or an insulator. They leave out the longitudinal shift, anharmonicity and the rest of the zone, so they can't show that a crystal is stable. Against 15 or more crystals' measurements, r²SCAN's and HSE06's highest frequency was typically 2 or 3% off, more if soft. Our DFT code gives the force constants, or VASP the forces on displaced atoms, from which our own scripts take them. The scripts impose the crystal's symmetry and the acoustic sum rule, and find the modes."}, "notes": ["Our DFT code calculated the vibrations at Γ by perturbation theory in HSE06, for the relaxed crystal."], "structure": {"cell": {"a": 5.69, "c": 6.852}, "sites": [["K", "4a", 0, 0, 0.25], ["H", "4d", 0, 0.5, 0], ["F", "8h", 0.1409, 0.6409, 0]], "relaxed_in": "HSE06", "starting_structure": "a measured one from the Crystallography Open Database"}, "values": {"lowest_optical_vibration_at_Γ_in_cm⁻¹": 105, "highest_vibration_at_Γ_without_the_longitudinal_shift_in_cm⁻¹": 1383}, "notes_on_the_results": {"notes": ["Optical vibrations at Γ in cm⁻¹, each with the element that has the largest share of its kinetic energy: 105 (97% F), 105 (×2, 66% K), 127 (×2, 58% F), 132 (×2, 66% F), 134 (100% F), 138 (50% K), 149 (75% K), 166 (×2, 89% F), 185 (75% F), 651 (100% F), 660 (100% F), 1255 (×2, 98% H), 1281 (98% H), 1328 (97% H), 1383 (×2, 98% H). In a polar crystal these are the transverse frequencies.", "Each element's frequency in cm⁻¹, if one of its atoms moved in every primitive cell, all in step, with the other atoms held, as a root mean square over sites and directions: K 116, H 1300 and F 325. The root mean square of all the frequencies at Γ, with the three acoustic ones as zero, is 692 cm⁻¹."]}, "run_times": {"this_calculation": ["Our DFT code, HSE06 DFPT Γ-point phonons with their ground state (8 atoms, 5×5×5 k-mesh): 3.0 min on 16 vCPUs (AMD EPYC)."]}}